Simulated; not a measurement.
{"formula": "K2CuVSe4", "space_group": "Fddd", "property": "dielectric response", "method": {"name": "r²SCAN perturbation theory for the field, and r²SCAN+rVV10 finite displacements for the vibrations, at 0 K", "program": "dft", "known_error": "In our tests against measurements, in r²SCAN, electronic permittivities over 5, in transition metals' compounds, were typically 16% too high (12 crystals), and static ones under 20 in those compounds were 13% off (10, mostly measured at room temperature)."}, "notes": ["In our tests on crystals that have gaps under 1.5 eV and no Pb or Bi, the electronic permittivity was up to 40% off.", "Our six compounds of Cu had electronic permittivities 15 to 38% too high.", "The indices and the reflectance, at normal incidence, hold well below the gap and above the vibrations, and the polarisability is by Clausius and Mossotti's relation. A single permittivity is a mean over directions, and the single index and the reflectance follow from the mean electronic permittivity. The principal indices are listed lowest first, and the birefringence is their spread.", "Tensors have x along a and y in the plane of a and b, and a Born tensor is that of the atom at its site's listed position, with a row for each direction of the field.", "The listed frequencies are harmonic, at Γ and transverse, with each degenerate set given once. Stability away from Γ wasn't calculated.", "The remaining notes are on the crystal's structure and ground state.", "r²SCAN+rVV10 puts Cu's and Ag's filled d levels too high, so such a compound's gap is typically 0.6 to 1.1 eV too narrow, and can close."], "caution": "Some of these results are doubtful; see the notes after them.", "values": {"static_permittivity": 8.57, "electronic_permittivity": 5.73, "ionic_permittivity": 2.84, "refractive_index": 2.39, "principal_refractive_indices": [2.183, 2.321, 2.652], "birefringence": 0.469, "reflectance_below_the_gap": 0.169, "electronic_polarisability_Å3_per_formula_unit": 31.2, "static_permittivity_tensor": [[9.62, 0, 0], [0, 8.78, 0], [0, 0, 7.32]], "electronic_permittivity_tensor": [[7.04, 0, 0], [0, 5.39, 0], [0, 0, 4.77]], "born_charges_e": [{"site": "K", "mean": 1.25, "tensor": [[1.14, -0.02, 0], [0.01, 1.38, 0], [0, 0, 1.23]]}, {"site": "Cu", "mean": 0.21, "tensor": [[-0.07, 0, 0], [0, 0.34, 0], [0, 0, 0.36]]}, {"site": "V", "mean": 2.05, "tensor": [[3.46, 0, 0], [0, 1.65, 0], [0, 0, 1.03]]}, {"site": "Se", "mean": -1.19, "tensor": [[-1.42, 1.19, -1.0], [0.47, -1.19, 0.82], [-0.26, 0.66, -0.96]]}], "infrared_active_frequencies_cm-1": [42, 68, 76, 87, 100, 102, 112, 114, 123, 123, 147, 179, 183, 202, 370, 373, 375], "permittivity_that_each_adds": [0.01, 0.23, 0.13, 0.16, 0.66, 0.53, 0.28, 0.32, 0.0, 0.0, 0.15, 0.02, 0.02, 0.0, 0.07, 0.04, 0.23], "other_optical_frequencies_cm-1": [27, 30, 39, 55, 81, 83, 88, 92, 92, 99, 108, 119, 121, 122, 126, 126, 135, 153, 170, 171, 180, 183, 203, 243, 247, 374, 377, 377], "highest_polar_longitudinal_frequency_cm-1": 393}, "structure": {"origin_choice": 2, "cell": {"a": 5.588, "b": 13.163, "c": 23.234}, "sites": [["K", "16g", 0.125, 0.125, 0.4444], ["Cu", "8a", 0.125, 0.125, 0.125], ["V", "8b", 0.125, 0.125, 0.625], ["Se", "32h", 0.109, 0.2736, 0.9322]], "relaxed_in": "r²SCAN+rVV10", "starting_structure": "a measured one from the Crystallography Open Database"}, "ground_state": {"method": "r²SCAN+rVV10", "program": "dft", "energy_above_hull_meV_per_atom": 0, "magnetic_order": "none"}, "notes_on_the_results": {"notes": ["The least direct gap is only 1.37 eV in r²SCAN+rVV10, whose gaps are usually too narrow, so the electronic permittivity and the figures that grow with it may be too large. In our tests r²SCAN's ε∞ was 7% above measurement in GaAs, but 29% in Cu₂O, whose band edge has d states.", "Of the 2.84 that the ions add to the mean permittivity, 0.66 comes from the vibration at 100 cm⁻¹ (kinetic energy 73% K and 23% Se), 0.53 from that at 102 cm⁻¹ (64% K and 31% Se) and 0.32 from that at 114 cm⁻¹ (87% K). The lowest vibration that adds 0.1 or more is at 68 cm⁻¹ (49% Se, 30% K and 20% Cu), and adds 0.23. The polar vibrations' mean frequency, weighted by what each adds and taken over inverse squares, is 103 cm⁻¹.", "The lowest optical vibration's kinetic energy is 66% Se and 18% Cu, and the highest one's 70% V and 29% Se.", "The structure's symmetry forbids piezoelectricity."]}, "run_times": {"this_property": ["r²SCAN+rVV10 finite-difference Γ-point phonons with their ground state (16 atoms, 81 k-points): 3.0 min on 16 vCPUs (Intel Xeon).", "r²SCAN DFPT permittivity and Born charges with their ground state (16 atoms, 81 k-points, further k-points of its own for the field's response): 25 s on 16 vCPUs (Intel Xeon).", "Together these used 55 vCPU-minutes."]}}